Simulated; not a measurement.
{"formula": "LiTlMn2Cl6", "space_group": "C2/c", "property": "electric field gradients and quadrupole couplings", "method": {"name": "r²SCAN+U+rVV10 (U = 1.7 eV on Mn)", "program": "dft", "known_error": "In our tests on 74 crystals, none a known magnet or with a U, 83 quadrupole couplings lay typically 10% from the measured ones, but small ones can be far off, and in four salts with nearly degenerate d orbitals Fe's Mössbauer splittings were mostly 1.6 to 3 times too large."}, "notes": ["The gradients are for atoms at rest. Vzz is the tensor's principal value of largest size. A coupling is the size of eQVzz/h, for the isotope's tabulated quadrupole moment Q (Stone, IAEA, INDC(NDS)-0833, 2021). A site's number counts its element's sites in the structure's order.", "Spin–orbit coupling is left out, which can move the gradients at and beside Tl. In our tests it moved some heavy elements' by next to nothing, and Bi's in Bi₂Se₃ by over half.", "We haven't compared a gradient at Tl with measurement, so the known error doesn't cover it.", "The gradients are those of the magnetic state, whose order, uneven filling of the orbitals or slight distortion can give a site a gradient or an asymmetry that the structure's symmetry forbids. Where it makes a site's atoms differ, the largest is given. An NQR line leaves out the hyperfine field of that order, which would split it.", "The remaining notes are on the crystal's structure and ground state.", "In our tests on five chlorides and bromides, the gap in r²SCAN with a U was up to 1.5 eV too narrow.", "With spin–orbit coupling a gap in r²SCAN+U+rVV10 is usually too narrow, so it needn't be nearer the real one than the gap without.", "r²SCAN+U+rVV10 can choose the wrong magnetic order, or give one to a crystal that really has none."], "caution": "Some of these results are doubtful; see the notes after them.", "values": {"sites": {"Li": {"Vzz_1e21_V_per_m2": -0.05, "asymmetry": 0.6, "isotope": "7Li", "quadrupole_coupling_size_MHz": 0.049, "highest_NQR_line_MHz": 0.026}, "Tl": {"Vzz_1e21_V_per_m2": -8.34, "asymmetry": 0.72}, "Mn": {"Vzz_1e21_V_per_m2": 2.37, "asymmetry": 0.64, "isotope": "55Mn", "quadrupole_coupling_size_MHz": 18.9, "highest_NQR_line_MHz": 5.31}, "Cl1": {"Vzz_1e21_V_per_m2": 8.06, "asymmetry": 0.36, "Vzz_axis": "towards a neighbouring Mn", "isotope": "35Cl", "quadrupole_coupling_size_MHz": 15.9, "highest_NQR_line_MHz": 8.13}, "Cl2": {"Vzz_1e21_V_per_m2": 6.76, "asymmetry": 0.29, "Vzz_axis": "towards a neighbouring Mn", "isotope": "35Cl", "quadrupole_coupling_size_MHz": 13.3, "highest_NQR_line_MHz": 6.77}, "Cl3": {"Vzz_1e21_V_per_m2": 7.8, "asymmetry": 0.94, "Vzz_axis": "at 34° to its shortest bond (to Mn)", "isotope": "35Cl", "quadrupole_coupling_size_MHz": 15.4, "highest_NQR_line_MHz": 8.75}}}, "structure": {"cell": {"a": 13.253, "b": 11.876, "c": 7.495, "beta": 112.15}, "sites": [["Li", "4e", 0, 0.1769, 0.25], ["Tl", "4e", 0, 0.8402, 0.25], ["Mn", "8f", 0.186, 0.4343, 0.6946], ["Cl", "8f", 0.1231, 0.2703, 0.5139], ["Cl", "8f", 0.1216, 0.057, 0.1672], ["Cl", "8f", 0.13, 0.4138, 0.9658]], "relaxed_in": "r²SCAN+U+rVV10 (U = 1.7 eV on Mn)", "starting_structure": "a calculated one from the Alexandria database"}, "ground_state": {"method": "r²SCAN+U+rVV10", "program": "dft", "energy_above_hull_meV_per_atom": 102, "magnetic_order": "antiferromagnetic"}, "notes_on_the_results": {"notes": ["By Löwdin's projections, Cl1's p orbital along the axis of Vzz holds 1.83 electrons, and the two across it 1.92 each on average; Cl2's p orbital along the axis of Vzz holds 1.82 electrons, and the two across it 1.90 each on average; Cl3's p orbital along the axis of Vzz holds 1.81 electrons, and the two across it 1.91 each on average. These counts move charge from anions to cations, so they compare only between sites with like neighbours, and to about 0.03 electron. In our tests an imbalance of under 0.2 electron followed the gradient poorly.", "Where the asymmetry is near 1, Vzz's sign and axis say little.", "The remaining notes are on the crystal's structure and ground state.", "The crystal's relaxation moved far from the starting structure."]}, "run_times": {"this_property": ["r²SCAN+U+rVV10 single point with electric field gradients (20 atoms, 75 k-points, spin-polarised): 69 s on 16 vCPUs (Intel Xeon).", "r²SCAN+U+rVV10 single point (20 atoms, 75 k-points, spin-polarised): 80 s on 16 vCPUs (Intel Xeon).", "Together these used 40 vCPU-minutes."]}}